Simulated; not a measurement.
{"property": "hyperfine couplings of a paramagnetic defect, as ESR and ENDOR would see them", "host": "SiGe, ordered as zinc blende (the real alloy is random)", "formula": "SiGe", "defect": "Zn on a site of Si", "symbol": "Zn_Si", "charge": -1, "spin_S": "1/2", "method": "Every coupling is calculated by DFT, and not measured, in the plane-wave PAW program VASP 6.6.1 (a patched build), with the tensors as in Szász, Hornos, Marsman and Gali (Phys. Rev. B 88, 075202). Each is under its method's name: the screened hybrid HSE06; DD-PBE0, an unscreened hybrid with a share of 1/ε∞ = 0.081 of exact exchange (with ε∞ from HSE06 in our DFT code); the meta-GGA r²SCAN; or the GGA PBEsol. With less exact exchange a trapped carrier tends to spread further. The cell has 216 sites, on r²SCAN's lattice from our DFT code, with the Γ point alone, a cutoff of 400 eV and the PAW files Ge_GW, Si_GW and Zn_GW. The starting structure and the spin came from an earlier search over sites, shapes and spins, in r²SCAN and HSE06 in our DFT code. That state was first relaxed more tightly in HSE06 in that program. HSE06 relaxed it at that spin, aiming at forces under 0.05 eV/Å. Each method was then made self-consistent at that one structure and spin, from HSE06's orbitals. To show the one k-point's error, which is probably smaller in the hybrids, PBEsol was also run on a 2×2×2 Monkhorst–Pack mesh. It leaves out the frozen core's polarisation at Ge, Si and Zn. No quadrupole coupling is given for Ge, as the field gradient there depends too much on the PAW file or on spin–orbit coupling. The calculation is scalar-relativistic, with no spin–orbit coupling, and so has no g shift and no orbital term. It has no vibrations either. Nuclear spins, moments and abundances are from EasySpin's table, after Stone (IAEA INDC(NDS)-0658 and 0650). For Zn the quadrupole moment is from Stone's later table (INDC(NDS)-0833).", "lab_check": "For nuclei other than transition-metal guests' own, the method passed its check against 73 measured couplings of 45 centres: HSE06's median error in a coupling's size was 7%, with 65 within 30%. DD-PBE0's was 7%, r²SCAN's 10% and PBEsol's 19%. HSE06's median error in 16 measured quadrupole couplings' sizes was 8%, and 58 of 71 centres had the point group of their source's model. Signs weren't checked, and many of the measured values were read from abstracts or from others' tables. Another 8 measured centres have no finished calculation.", "known_error": "In tests in HSE06 on a few centres, the largest coupling of the atom with the most spin changed by up to 7% in a cell twice as large (5 centres, in SiC, AlN, Si₃N₄ and HfO₂), by up to 3% with a higher cutoff and finer grids (9 centres), and by under 1% when relaxed further (10). In the first two of those tests, weaker couplings changed by up to 11% and 6%. All of those were at the Γ point. For five more centres in smaller cells of InGaZnO₄, In₂O₃ and ZnO, three of them at a mean-value point, the higher cutoff and finer grids changed none by over 4%. In narrower gaps the spin reaches further, and the errors are larger: for Se⁺ in Si, in PBEsol, 512 sites on a mesh changed the nearest Si's coupling by about 20%, and a weaker one by over a factor of two. Each PAW file was tested on a few small radicals or free ions, against all-electron X2C in PySCF in the same functional, with the coupling's operator by our own code. Each isotope below has VASP's error in a for the worst test with s-like spin, and for the worst with pure p or d spin, whose a comes from polarisation alone, where there was such a test. Those errors are percentages of the all-electron HSE06 value, and a positive one lies on the side away from zero. With p or d spin, much of r²SCAN's and PBEsol's difference from HSE06 in a is this error in the core's treatment, so b and the atoms' spins compare the functionals more fairly. The field gradients weren't tested in that way. Quadrupole couplings of B, Zn, Ga, Ge and In may be somewhat off. Searching 47 defects again, with three times the random moves, found a state that was over 0.1 eV lower at 5 of their 154 stable charges (3%), all in oxides.", "definitions": "Couplings are for H = S·A·I, with the state's whole spin S, and include the sign of the isotope's magnetic moment. The isotropic part a is the contact term. The axial part b is half of the dipolar principal value of largest size, so an axial tensor has a + 2b along its axis and a − b across it. At g = 2, 28.0 MHz splits a line by 1 mT. Vzz is the electric field gradient's principal value of largest size, and η is |Vxx − Vyy|/|Vzz|. In the methods other than HSE06, b and Vzz are from the principal values whose axes lie nearest to HSE06's. An atom's spin is the net spin, in electrons, of all the space that is nearer to it than to any other atom, so a vacancy's is shared among its neighbours. The parts by angular momentum are those within its PAW sphere, which misses much of a diffuse orbital and can take in some of a neighbour's. Places are in Å from the defect's middle. They and the axes are in the Cartesian frame of the primitive cell below. A small v is a vacancy.", "notes": ["In HSE06 17% of the net spin lies on the half of the cell's atoms that are furthest from the defect and from its main spins, so its couplings probably depend on the cell's size.", "In PBEsol on the mesh a level is partly filled, or a filled one lies above an empty one, so there the state isn't a gapped ground state at this spin."], "structure_in_HSE06": {"in_words": "One Zn lies on a 4-fold site of Si, with 4 Ge at 2.39 to 2.51 Å.", "atoms_as_element_x_y_z_spin": ["Zn 0.00 0.00 0.00 0.09", "Ge 1.33 -1.46 1.34 0.02", "Ge 1.33 1.33 -1.46 0.02", "Ge -1.46 1.33 1.33 0.02", "Ge -1.45 -1.45 -1.45 0.23"]}, "spin_on_all_atoms_by_element": {"HSE06": {"Ge": 0.58, "Si": 0.32, "Zn": 0.1}, "DD-PBE0": {"Ge": 0.56, "Si": 0.37, "Zn": 0.07}, "r²SCAN": {"Ge": 0.57, "Si": 0.35, "Zn": 0.08}, "PBEsol": {"Ge": 0.54, "Si": 0.4, "Zn": 0.06}, "PBEsol on the mesh": {"Ge": 0.54, "Si": 0.39, "Zn": 0.07}}, "isotopes": {"⁶⁷Zn": {"I": "5/2", "γ/2π_MHz/T": 2.669, "Q_barn": 0.122, "natural_abundance_percent": 4.1, "tests_on_radicals": {"with s-like spin": {"all_electron_a_in_HSE06_MHz": 577, "VASP's_error_percent": {"HSE06": -2, "r²SCAN": -1, "PBEsol": 0}}, "VASP's_error_in_b_in_HSE06_percent": 3}}, "⁷³Ge": {"I": "9/2", "γ/2π_MHz/T": -1.49, "Q_barn": -0.19, "natural_abundance_percent": 7.73, "tests_on_radicals": {"with s-like spin": {"all_electron_a_in_HSE06_MHz": -209, "VASP's_error_percent": {"HSE06": 1, "r²SCAN": -2, "PBEsol": 1}}, "with pure p spin": {"all_electron_a_in_HSE06_MHz": -60.2, "VASP's_error_percent": {"HSE06": -3, "r²SCAN": -14, "PBEsol": 0}}, "VASP's_error_in_b_in_HSE06_percent": 1}}, "²⁹Si": {"I": "1/2", "γ/2π_MHz/T": -8.465, "natural_abundance_percent": 4.6832, "tests_on_radicals": {"with s-like spin": {"all_electron_a_in_HSE06_MHz": -416, "VASP's_error_percent": {"HSE06": 1, "r²SCAN": -5, "PBEsol": 2}}, "with pure p spin": {"all_electron_a_in_HSE06_MHz": -145, "VASP's_error_percent": {"HSE06": 3, "r²SCAN": -15, "PBEsol": 8}}, "VASP's_error_in_b_in_HSE06_percent": -1}}}, "about_the_shells": "No symmetry was imposed on the runs. The approximate point group has those of the crystal's operations that keep the nearby atoms within 0.07 Å (0.2 Å in a flexible network, if its bonds match), and the main spins and their couplings within 15%, in HSE06 or on a mesh if one was run. Spins and tensors are averaged over it, since the supercell and its k-point often have less symmetry than the defect. Where they split like nuclei by more than that, the group found is too low. A shell is the nuclei of one element that lie about as far from the defect's middle and whose principal values match within about 5% of the largest, by symmetry or by chance. Its values are their mean, and its place, neighbours and axis are those of one of them. Only the defect's own atoms, those with the most spin and the most strongly coupled are given, and none that lies nearly as close to the defect's image in the next cell. The values are for one frozen structure, whose spin can be gathered on fewer atoms than ESR finds. A real centre that hops or tunnels between like distortions shows their average, and one on another of the host's sites may differ.", "approximate_point_group": "C3v", "shells": [{"nucleus": "⁶⁷Zn", "count": 1, "role": "the defect's own", "place_Å": "0.00 0.00 0.00", "from_the_nearest_atom_with_the_most_spin_Å": 2.51, "neighbours": "4 Ge at 2.39 to 2.51 Å", "spin_on_each_atom": {"HSE06": 0.095, "DD-PBE0": 0.075, "r²SCAN": 0.077, "PBEsol": 0.061, "PBEsol on the mesh": 0.071}, "spin_in_its_sphere_in_HSE06": {"s": -0.002, "p": 0.042, "d": 0.008}, "isotropic_a_MHz": {"HSE06": -12.1, "DD-PBE0": -6.38, "r²SCAN": -9.27, "PBEsol": -1.47, "PBEsol on the mesh": -2.19}, "axial_b_MHz": {"HSE06": 7.87, "DD-PBE0": 6.34, "r²SCAN": 6.67, "PBEsol": 5.09, "PBEsol on the mesh": 3.75}, "principal_values_in_HSE06_MHz": [-20.0, -20.0, 3.63], "axis_of_b_in_HSE06": "0.58 0.58 0.58", "quadrupole_coupling_eQVzz/h_MHz": {"HSE06": 21.0, "DD-PBE0": 17.7, "r²SCAN": 18.2, "PBEsol": 15.2, "PBEsol on the mesh": 12.5}, "η_in_HSE06": 0.0}, {"nucleus": "⁷³Ge", "count": 1, "role": "the one with the most spin in HSE06", "place_Å": "-1.45 -1.45 -1.45", "neighbours": "3 Si at 2.39 Å and 1 Zn at 2.51 Å", "spin_on_each_atom": {"HSE06": 0.234, "DD-PBE0": 0.174, "r²SCAN": 0.184, "PBEsol": 0.135, "PBEsol on the mesh": 0.119}, "spin_in_its_sphere_in_HSE06": {"s": 0.014, "p": 0.133, "d": 0.001}, "isotropic_a_MHz": {"HSE06": -39.4, "DD-PBE0": -28.9, "r²SCAN": -30.8, "PBEsol": -24.6, "PBEsol on the mesh": -19.3}, "axial_b_MHz": {"HSE06": -14.0, "DD-PBE0": -10.4, "r²SCAN": -11.2, "PBEsol": -7.92, "PBEsol on the mesh": -6.72}, "principal_values_in_HSE06_MHz": [-67.4, -25.4, -25.4], "axis_of_b_in_HSE06": "0.58 0.58 0.58"}, {"nucleus": "²⁹Si", "count": 3, "place_Å": "2.72 2.72 -0.07", "from_the_nearest_atom_with_the_most_spin_Å": 6.06, "neighbours": "4 Ge at 2.40 to 2.41 Å", "spin_on_each_atom": {"HSE06": 0.028, "DD-PBE0": 0.025, "r²SCAN": 0.026, "PBEsol": 0.023, "PBEsol on the mesh": 0.021}, "spin_in_its_sphere_in_HSE06": {"s": 0.001, "p": 0.012, "d": 0.001}, "isotropic_a_MHz": {"HSE06": -9.58, "DD-PBE0": -7.76, "r²SCAN": -12.0, "PBEsol": -7.6, "PBEsol on the mesh": -7.21}, "axial_b_MHz": {"HSE06": -4.1, "DD-PBE0": -3.74, "r²SCAN": -3.81, "PBEsol": -3.29, "PBEsol on the mesh": -2.48}, "principal_values_in_HSE06_MHz": [-17.8, -5.61, -5.34], "axis_of_b_in_HSE06": "0.60 0.60 0.53"}, {"nucleus": "⁷³Ge", "count": 3, "place_Å": "-4.20 -4.19 -1.41", "from_the_nearest_atom_with_the_most_spin_Å": 3.88, "neighbours": "4 Si at 2.40 to 2.41 Å", "spin_on_each_atom": {"HSE06": 0.03, "DD-PBE0": 0.026, "r²SCAN": 0.027, "PBEsol": 0.023, "PBEsol on the mesh": 0.02}, "spin_in_its_sphere_in_HSE06": {"s": 0.002, "p": 0.019, "d": 0.001}, "isotropic_a_MHz": {"HSE06": -4.33, "DD-PBE0": -3.41, "r²SCAN": -4.93, "PBEsol": -3.38, "PBEsol on the mesh": -2.82}, "axial_b_MHz": {"HSE06": -2.1, "DD-PBE0": -1.8, "r²SCAN": -1.89, "PBEsol": -1.55, "PBEsol on the mesh": -1.26}, "principal_values_in_HSE06_MHz": [-8.52, -2.31, -2.14], "axis_of_b_in_HSE06": "0.60 0.60 0.52"}, {"nucleus": "²⁹Si", "count": 3, "place_Å": "-5.59 -5.58 -0.03", "from_the_nearest_atom_with_the_most_spin_Å": 6.02, "neighbours": "4 Ge at 2.40 Å", "spin_on_each_atom": {"HSE06": 0.013, "DD-PBE0": 0.012, "r²SCAN": 0.012, "PBEsol": 0.011, "PBEsol on the mesh": 0.009}, "spin_in_its_sphere_in_HSE06": {"s": 0.001, "p": 0.005, "d": 0.001}, "isotropic_a_MHz": {"HSE06": -3.84, "DD-PBE0": -3.57, "r²SCAN": -5.32, "PBEsol": -4.17, "PBEsol on the mesh": -3.19}, "axial_b_MHz": {"HSE06": -1.81, "DD-PBE0": -1.66, "r²SCAN": -1.67, "PBEsol": -1.49, "PBEsol on the mesh": -1.17}, "principal_values_in_HSE06_MHz": [-7.45, -2.21, -1.85], "axis_of_b_in_HSE06": "0.68 0.68 -0.26"}, {"nucleus": "²⁹Si", "count": 3, "place_Å": "-2.80 -0.02 -2.80", "from_the_nearest_atom_with_the_most_spin_Å": 2.39, "neighbours": "4 Ge at 2.39 to 2.41 Å", "spin_on_each_atom": {"HSE06": 0.023, "DD-PBE0": 0.021, "r²SCAN": 0.018, "PBEsol": 0.019, "PBEsol on the mesh": 0.018}, "spin_in_its_sphere_in_HSE06": {"p": 0.006, "d": 0.003}, "isotropic_a_MHz": {"HSE06": 2.34, "DD-PBE0": 0.8, "r²SCAN": -1.43, "PBEsol": -0.68, "PBEsol on the mesh": -1.68}, "axial_b_MHz": {"HSE06": -2.82, "DD-PBE0": -2.46, "r²SCAN": -2.38, "PBEsol": -2.12, "PBEsol on the mesh": -1.75}, "principal_values_in_HSE06_MHz": [5.77, 4.55, -3.3], "axis_of_b_in_HSE06": "0.70 -0.10 0.70"}, {"nucleus": "⁷³Ge", "count": 3, "place_Å": "1.33 1.33 -1.46", "from_the_nearest_atom_with_the_most_spin_Å": 3.94, "neighbours": "3 Si at 2.38 to 2.40 Å and 1 Zn at 2.39 Å", "spin_on_each_atom": {"HSE06": 0.025, "DD-PBE0": 0.022, "r²SCAN": 0.022, "PBEsol": 0.02, "PBEsol on the mesh": 0.029}, "spin_in_its_sphere_in_HSE06": {"s": 0.001, "p": 0.014, "d": 0.002}, "isotropic_a_MHz": {"HSE06": -2.32, "DD-PBE0": -1.6, "r²SCAN": -3.1, "PBEsol": -1.61, "PBEsol on the mesh": -3.26}, "axial_b_MHz": {"HSE06": -1.51, "DD-PBE0": -1.32, "r²SCAN": -1.32, "PBEsol": -1.17, "PBEsol on the mesh": -1.33}, "principal_values_in_HSE06_MHz": [-5.34, -0.9, -0.73], "axis_of_b_in_HSE06": "0.70 0.70 -0.10"}, {"nucleus": "²⁹Si", "count": 3, "place_Å": "5.51 5.51 -0.04", "from_the_nearest_atom_with_the_most_spin_Å": 9.95, "neighbours": "4 Ge at 2.40 Å", "spin_on_each_atom": {"HSE06": 0.008, "DD-PBE0": 0.008, "r²SCAN": 0.008, "PBEsol": 0.008, "PBEsol on the mesh": 0.007}, "spin_in_its_sphere_in_HSE06": {"p": 0.004}, "isotropic_a_MHz": {"HSE06": -1.12, "DD-PBE0": -1.02, "r²SCAN": -2.67, "PBEsol": -1.41, "PBEsol on the mesh": -1.43}, "axial_b_MHz": {"HSE06": -1.23, "DD-PBE0": -1.29, "r²SCAN": -1.32, "PBEsol": -1.26, "PBEsol on the mesh": -0.9}, "principal_values_in_HSE06_MHz": [-3.59, 0.14, 0.08], "axis_of_b_in_HSE06": "0.68 0.68 0.28"}], "agreement_between_methods": {"about": "Each is against HSE06. The overlap is 1 − Σ|s − s′|/Σ(|s| + |s′|) over all atoms, and is 1 where their spins are the same. The counts and the mean are over the shells above that have a principal value of 5 MHz or more in HSE06, and the mean is of the changes' sizes, in the principal value whose axis lies nearest to that of HSE06's largest.", "DD-PBE0": {"overlap_of_the_atoms'_spins": 0.88, "shells_with_the_same_sign_of_a": "7 of 7", "same_strongest_shell": true, "mean_change_in_the_largest_principal_value_percent": 23}, "r²SCAN": {"overlap_of_the_atoms'_spins": 0.89, "shells_with_the_same_sign_of_a": "6 of 7", "same_strongest_shell": true, "mean_change_in_the_largest_principal_value_percent": 22}, "PBEsol": {"overlap_of_the_atoms'_spins": 0.8, "shells_with_the_same_sign_of_a": "6 of 7", "same_strongest_shell": true, "mean_change_in_the_largest_principal_value_percent": 36}}, "host_crystal": {"space_group": "F-43m", "primitive_cell_Å": ["2.7734 -2.7734 0.0000", "-2.7734 0.0000 -2.7734", "2.7734 2.7734 0.0000"], "supercell_matrix": [[3, 6, 3], [3, 0, 3], [3, 0, -3]], "nearest_image_Å": 16.6}, "run_times": ["a rough start in PBEsol or PBEsol+U, an HSE06 relaxation, and the couplings in HSE06 and then in the three other methods, and in PBEsol on a mesh, in VASP (216 atoms): 7,622 s on 32 vCPUs (Intel Xeon)."]}